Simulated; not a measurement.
{"formula": "Sr2InUS6", "space_group": "R3", "property": "magnetic ordering temperature, exchange couplings and magnons", "method": {"name": "r²SCAN+rVV10 fit to collinear orders' energies, with a classical Monte Carlo", "program": "The DFT code and UppASD 6.0.2", "known_error": "Our tests had too few crystals with such spins to give its error."}, "notes": ["These values belong to the calculated collinear order, which may well not be the real one, and another order would have others.", "The couplings are from the energies of collinear orders, with the relaxed crystal held. 10 runs were made, in cells of up to 40 atoms. The k-meshes have 12 to 25 points.", "The Curie–Weiss temperature is much rougher than an ordering temperature, and can have the wrong sign where couplings compete.", "With the same couplings, quantum spins S would have mean-field and Curie–Weiss temperatures (S + 1)/S times as large as these classical ones.", "The remaining notes are on the crystal's structure and ground state.", "A partly filled 5f shell has several states in r²SCAN, and a calculation can end in one that is up to 0.1 eV per atom above the lowest, with another gap and another ranking of the magnetic orders.", "The ground state's moments on uranium are the spins alone, without the orbital moments that spin–orbit coupling brings. The real moments on uranium, and their order, may be quite different, or they may vanish.", "r²SCAN puts the filled 5f levels of uranium too high and the empty ones too low, so the real gap may be much wider than r²SCAN's.", "With spin–orbit coupling a gap in r²SCAN+rVV10 is usually too narrow, so it needn't be nearer the real one than the gap without.", "r²SCAN+rVV10 can choose the wrong magnetic order, or give one to a crystal that really has none."], "caution": "Some of these results are doubtful; see the notes after them.", "values": {"neel_temperature_K": null}, "structure": {"cell": {"a": 7.115, "c": 17.4}, "sites": [["Sr", "3a", 0, 0, 0], ["Sr", "3a", 0, 0, 0.494], ["In", "3a", 0, 0, 0.2235], ["U", "3a", 0, 0, 0.7203], ["S", "9b", 0.0781, 0.7336, 0.2974], ["S", "9b", 0.0807, 0.3414, 0.7986]], "relaxed_in": "r²SCAN+rVV10", "starting_structure": "a calculated one from the Alexandria database"}, "ground_state": {"method": "r²SCAN+rVV10", "program": "dft", "energy_above_hull_meV_per_atom": 51, "magnetic_order": "antiferromagnetic"}, "notes_on_the_results": {"notes": ["Because of the f moments of U, none of the figures below is given as a value.", "They are fitted to E = −Σ J e·e over pairs of unit vectors, so a positive J favours parallel spins. There are 2 couplings, out to 7.1 Å, which take in those of longer bonds. The fit misses the energies by 0.03 meV per spin, where those energies span 3.7 meV per spin. The spins are U 1.0 μB, by the orders' net moments. Spin–orbit coupling is left out, and the functional describes the f moments of U badly, so what follows may be far from the truth.", "The chief couplings in meV, each with the first atom's number of such neighbours and how their spins lie: U–U −0.62 (6 at 7.11 Å, opposed), −0.28 (6 at 7.11 Å, parallel).", "All of one atom's couplings add up to: U +2.03 meV. In such a sum each counts as positive where it favours this order. In the model, parallel spins lie 3.7 meV per spin above this order, with the structure held.", "Cooled in UppASD, the model ends in a spiral or canted state, 0.09 meV per spin below this order. That gain is 8.2% of the cooled state's energy. In that state the U–U pairs at 7.11 Å that are parallel in this order have a mean cosine of +0.27, and the U–U pairs at 7.11 Å that are opposed in this order have a mean cosine of −0.72.", "In a classical Monte Carlo (UppASD) the cooled state orders at 3.0 K, against 8.5 K in mean field. That state isn't the collinear order that was calculated. The Curie–Weiss temperature is −21 K for these classical spins."]}, "run_times": {"this_property": ["r²SCAN+rVV10 single point, 10 runs (spin-polarised): from 10 s (20 atoms, 25 k-points) to 37 s (40 atoms, 12 k-points) on 16 vCPUs (Intel Xeon), summing to 4.3 min.", "UppASD, classical Heisenberg Monte Carlo temperature scan with the model's ground state (2 spins and 12 couplings per cell, supercells of some thousands of spins): 32 s on 16 vCPUs (AMD EPYC).", "Together these used 77 vCPU-minutes."]}}